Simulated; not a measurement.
{"formula": "C15H12S8", "space_group": "P2_1/c", "property": "band gap", "method": {"name": "HSE06, without phonons or spin–orbit coupling, but for the values that name the coupling", "program": "dft", "known_error": ""}, "notes": ["Coordinates of k are in the reciprocal axes of the conventional cell."], "values": {"band_gap_eV": 2.55, "gap_type": "direct", "valence_top_at": "zone-boundary point k = (0.5, 0, 0)", "conduction_bottom_at": "zone-boundary point k = (0.5, 0, 0)", "least_direct_gap_eV": 2.55, "band_gap_with_spin_orbit_eV": 2.55}, "structure": {"cell": {"a": 8.739, "b": 6.86, "c": 14.821, "beta": 91.6}, "sites": [["C", "2a", 0, 0, 0], ["C", "4e", 0.0096, 0.1219, 0.3214], ["C", "4e", 0.1768, 0.1286, 0.3047], ["C", "4e", 0.2968, 0.1393, 0.3662], ["C", "4e", 0.4308, 0.5021, 0.019], ["C", "4e", 0.4364, 0.1319, 0.2337], ["C", "4e", 0.4344, 0.6281, 0.3295], ["C", "4e", 0.443, 0.1416, 0.3261], ["H", "4e", 0.0104, 0.5571, 0.1126], ["H", "4e", 0.0525, 0.5356, 0.2296], ["H", "4e", 0.0422, 0.7673, 0.1787], ["H", "4e", 0.341, 0.5403, 0.3002], ["H", "4e", 0.39, 0.7746, 0.3414], ["H", "4e", 0.4684, 0.5653, 0.3947], ["S", "4e", 0.1078, 0.6363, 0.4474], ["S", "4e", 0.2473, 0.1262, 0.1969], ["S", "4e", 0.2773, 0.1483, 0.4838], ["S", "4e", 0.3862, 0.6568, 0.1092]], "relaxed_in": "r²SCAN+rVV10", "starting_structure": "a measured one from the Crystallography Open Database"}, "ground_state": {"method": "r²SCAN+rVV10", "program": "dft", "energy_above_hull_meV_per_atom": 180, "band_gap_eV": 1.8, "magnetic_order": "none"}, "notes_on_the_results": {"notes": ["The valence bands are as high at Γ, to within 0.01 eV.", "Spin–orbit coupling doesn't change the gap in r²SCAN on this structure, and so is taken not to change HSE06's.", "The remaining notes are on the crystal's structure and ground state.", "Its volume ends 6% smaller than in the measured structure from which it began. The calculation leaves out thermal and zero-point expansion."]}, "run_times": {"this_property": ["HSE06 single point with band energies (70 atoms, 12 k-points, bands at 8 k-points): 66 s on 32 vCPUs (Intel Xeon).", "r²SCAN single point, 2 runs (70 atoms): 12 s (12 k-points) and 28 s (48 k-points) on 16 vCPUs (Intel Xeon).", "r²SCAN single point with band energies, 3 runs (70 atoms, 12 k-points): from 17 s (bands at 11 k-points) to 46 s (bands at 44 k-points) on 16 vCPUs (Intel Xeon), summing to 1.8 min.", "r²SCAN+SOC single point with band energies (70 atoms, 12 k-points, with a search for the band edges over many further k-points): 51 s on 16 vCPUs (Intel Xeon).", "Together these used 87 vCPU-minutes.", "Of these, the runs added for a study of the band edges with spin–orbit coupling (methods run: r²SCAN, r²SCAN+SOC) used 52 vCPU-minutes.", "A calculation may also rest on runs that weren't added for it."]}}